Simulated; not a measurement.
{"formula": "Bi2MnS4", "space_group": "C2/m", "property": "band gap", "method": {"name": "HSE06, without phonons or spin–orbit coupling, but for the values that name the coupling", "program": "dft", "known_error": "In our tests on 44 magnetic insulators of 3d metals, HSE06 missed the measured gap, mostly an edge of absorption, by 0.7 eV on average, and was usually too wide."}, "notes": ["Whether the gap is direct is judged in the zone of the magnetic cell, which is twice as large as the crystal's primitive cell and folds its bands.", "That is with the moments along c, and is only an estimate, since a magnet's band edges may be other states in the two methods.", "The remaining notes are on the crystal's structure and ground state.", "r²SCAN can choose the wrong magnetic order, or give one to a crystal that really has none."], "caution": "The crystal's structure or ground state is in some doubt; see the notes after the results.", "structure": {"cell": {"a": 12.699, "b": 3.924, "c": 14.888, "beta": 115.04}, "sites": [["Bi", "4i", 0.2189, 0, 0.3694], ["Bi", "4i", 0.3507, 0, 0.1378], ["Mn", "2a", 0, 0, 0], ["Mn", "2c", 0, 0, 0.5], ["S", "4i", 0.0096, 0, 0.1699], ["S", "4i", 0.165, 0, 0.6754], ["S", "4i", 0.3436, 0, 0.9595], ["S", "4i", 0.3954, 0, 0.5493]], "relaxed_in": "r²SCAN", "starting_structure": "a calculated one from the Open Quantum Materials Database"}, "values": {"band_gap_eV": 1.9, "gap_type": "indirect", "least_direct_gap_eV": 2.16, "band_gap_with_spin_orbit_eV": 1.39}, "ground_state": {"method": "r²SCAN", "program": "dft", "energy_above_hull_meV_per_atom": 4, "band_gap_eV": 1.31, "band_gap_with_spin_orbit_eV": 0.8, "magnetic_order": "antiferromagnetic"}, "notes_on_the_results": {"notes": ["The gap with spin–orbit coupling is HSE06's, less the 0.51 eV that the coupling takes from the gap in r²SCAN on this structure.", "The remaining notes are on the crystal's structure and ground state.", "In its magnetic order, a distortion shifts atoms by up to 0.01 Å, which is averaged out in the structure that is given.", "The ground state's band edges weren't searched for again with spin–orbit coupling, so its gap with that may be too wide."]}, "run_times": {"this_property": ["HSE06 single point with band energies (28 atoms, 18 k-points, bands at 10 k-points, spin-polarised): 1.8 min on 32 vCPUs (AMD EPYC)."]}}